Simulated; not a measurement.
{"formula": "CsI", "space_group": "Pm-3m", "property": "an insulator's quasiparticle gap, as photoemission measures it", "method": {"name": "G₀W₀, starting from the crystal as relaxed in r²SCAN+rVV10", "program": "dft", "settings": {"start": "HSE06"}, "as_run": ["G₀W₀ from HSE06, by the DFT code, on the structure that r²SCAN+rVV10 relaxed in the DFT code, with the screening's full dependence on frequency and without spin–orbit coupling or phonons."], "by_quantity": ["band gap, least direct gap: G₀W₀ from HSE06"], "in_general": "One step of many-body perturbation theory corrects a starting functional's band edges for screened exchange and correlation. Excitons, phonons and spin–orbit coupling, which usually lower absorption edges, are left out. Started from r²SCAN it averaged 0.1 eV above 24 simple solids' measured gaps, and started from HSE06 0.3, scattering by 0.2. From r²SCAN, shallow filled d levels left gaps too narrow, by 1.4 eV in CuCl and 0.5 in ZnO, probably partly because our basis is incomplete. The DFT code calculates the quasiparticle levels. Our own scripts extrapolate them in plane waves and k-points, interpolate the corrections onto the crystal's denser bands, and for heavy atoms may estimate spin–orbit coupling from its effect in r²SCAN."}, "notes": ["G₀W₀ from HSE06, by the DFT code, on the structure that r²SCAN+rVV10 relaxed in the DFT code, with the screening's full dependence on frequency and without spin–orbit coupling or phonons."], "values": {"band_gap_by_G₀W₀_from_HSE06_in_eV": 6.41, "least_direct_gap_by_G₀W₀_from_HSE06_in_eV": 6.49, "excess_of_the_least_direct_gap_over_the_band_gap_by_G₀W₀_from_HSE06_in_eV": 0.08}, "structure": {"cell": {"a": 4.537}, "sites": [["Cs", "1a", 0, 0, 0], ["I", "1b", 0.5, 0.5, 0.5]], "relaxed_in": "r²SCAN+rVV10", "starting_structure": "a measured one from the Crystallography Open Database"}, "notes_on_the_results": {"notes": ["Band gap by G₀W₀: 6.41 eV, indirect, from M to Γ. The least direct gap is 6.49 eV, at Γ.", "In HSE06, G₀W₀'s two edge states lie 4.96 eV apart. With bare exact exchange in place of HSE06's exchange and correlation they would lie 10.9 eV apart, so screening takes back 4.5 eV. The quasiparticles' weights Z are 0.82 at the top and 0.86 at the bottom.", "Convergence: 64 k-points, with the screening and the empty bands cut off at 100 eV, give an unconverged 6.28 eV. Extrapolating the mesh, from 32 and 64 points, changes that by +0.02 eV. Extrapolating the basis, by runs with harder PAW files and cutoffs of up to 400 eV on a coarser mesh, from r²SCAN, and by a remainder that is fitted to higher cutoffs in small cells, changes it by +0.11 eV. The numerical error is about ±0.07 eV, mostly from the basis.", "Spin–orbit coupling narrows r²SCAN's gap by 0.25 eV."], "on_the_method": {"caveats": ["The numerical error is about ±0.07 eV, mostly from the basis."], "uncertainty_of_the_calculation": {"band gap": "0.07 eV"}}}, "run_times": {"this_calculation": ["G₀W₀@HSE06 quasiparticle energies with their ground state, 2 runs (2 atoms, 225 bands, 100 eV screening cutoff): 29 s (32 k-points) and 51 s (4×4×4 k-mesh) on 4 vCPUs (Intel Xeon).", "G₀W₀@r²SCAN quasiparticle energies with their ground state, 4 runs (2 atoms, 4 k-points): from 4 s (225 bands, 100 eV screening cutoff) to 3.6 min (1,709 bands, 400 eV screening cutoff) on 4 vCPUs (Intel Xeon), summing to 4.3 min.", "r²SCAN+rVV10 single point with band energies (2 atoms, 5×5×5 k-mesh, bands at 6 k-points): 2 s on 4 vCPUs (Intel Xeon).", "r²SCAN single point, 2 runs (2 atoms): 2 s (5×5×5 k-mesh) and 2 s (500 k-points) on 4 vCPUs (Intel Xeon).", "r²SCAN single point with band energies, 2 runs (2 atoms, 5×5×5 k-mesh): 2 s (bands at 51 k-points) and 2 s (bands at 20 k-points) on 4 vCPUs (Intel Xeon).", "r²SCAN+SOC single point with band energies (2 atoms, 5×5×5 k-mesh, with a search for the band edges over many further k-points): 12 s on 4 vCPUs (Intel Xeon).", "Together these used 24 vCPU-minutes."]}}